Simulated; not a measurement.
{"molecule": "ReO2(NMe2)", "what": "The cross section and rate for the ionisation of (dimethylamido)dioxorhenium by electrons, with its polarisability, in the gas", "formula": "C2H6NO2Re", "ligands": {"NMe2": "dimethylamido"}, "about": "Each species is calculated as one molecule in vacuum, in its lowest form found. Molecules are chosen to fill series, and some have never been made.", "series": ["The ions of MO2(NMe2), in the gas", "The ions of ReO2X, in the gas", "The ions of ReOₙ(NMe2), in the gas"], "method": {"structure": "The lowest form found of the neutral, a singlet, from starts that the learned potential OrbMol-v2 proposed. It was relaxed in ωB97X-D3(BJ), in PySCF.", "cross_section": "The binary-encounter-Bethe (BEB) model of Kim and Rudd (Phys. Rev. A 50, 3954), a formula with no fitted constant, on the binding and kinetic energies of Hartree–Fock orbitals from PySCF 2.15.1. Those are in def2-TZVP. The level with the largest share (99%) of the orbital that ωB97X-D3(BJ)'s ion lacks is moved to ωB97M-V's vertical ionisation energy, as is any that lies above that, and the others keep Hartree–Fock's energies, which are often too deep. The rates depend strongly on those levels, so they're rougher than the peak. It's the total over all the ions that a collision gives, but leaves out excitation followed by autoionisation. Orbitals of like energies are listed together. Atoms beyond Ne have that basis uncontracted, and SBKJC core potentials, after Huo and Kim (Chem. Phys. Lett. 319, 576). Ionisation from those cores is left out.", "on_G₀W₀'s_levels": "The same sum, on ωB97X-D3(BJ)'s orbitals in that basis, with their binding energies from PySCF's G₀W₀ (density-fitted, by analytic continuation), and with no level moved. Each estimates a band of the photoelectron spectrum, without spin–orbit coupling, though beyond about 20 eV a real band often breaks up into satellites. Levels that DFT puts deeper than 40 eV only keep DFT's energies, and are marked so. A level's make-up is Löwdin's, in the free atoms' orbitals.", "dipole_and_polarisability": "ωB97M-V without its VV10 term, in PySCF, with all electrons in x2c-TZVPPall and diffuse functions. The polarisability is the electronic part alone, from the dipole in small static fields."}, "checks_against_measurements": ["On 1 measured peak cross section of a transition metal's compound, BEB on Hartree–Fock's levels is off by 0.30 Å² (2.0%), but that is too few to judge. BEB on G₀W₀'s levels is off by 9.7%.", "The rates, and the cross sections away from the peak, aren't checked.", "On 23 measured first photoelectron bands of transition metals' compounds (mostly closed shells), G₀W₀ is off by a mean of 0.25 eV (2.6%) and at most 0.7 eV, which passes the limit of 5% that was set beforehand. Their deeper levels aren't checked.", "On 16 measured polarisabilities (of hydrides, halides, three metallocenes and OsO4), ωB97M-V is off by a mean of 0.31 Å³ (3.6%), which passes the limit of 6% that was set beforehand, as do its trends. It had no case like this one, so this counts as unchecked."], "doubts": ["Some of these results are doubtful; see the notes after them."], "vertical_ionisation_energy_eV": {"ωB97M-V": 8.55, "PBE0-D3(BJ)": 8.32, "r²SCAN-D4": 8.16, "B2GP-PLYP-D3(BJ)": 8.46, "CCSD(T)": 8.38}, "Hartree–Fock_orbitals_[binding_eV,kinetic_eV,electrons]": [[10.1, 42.0, 2, "moved to the ionisation energy"], [11.4, 42.4, 2], [13.1, 63.2, 2], [13.3, 55.9, 2], [13.6, 50.6, 2], [14.7, 51.3, 2], [15.5, 34.7, 2], [15.6, 47.9, 2], [15.9, 59.1, 2], [16.1, 28.0, 2], [16.9, 54.3, 2], [18.2, 37.5, 2], [18.4, 26.9, 2], [19.1, 34.1, 2], [24.3, 41.3, 2], [27.4, 37.4, 2], [33.6, 83.0, 2], [33.9, 55.2, 2], [34.7, 72.9, 2], [60.8, 53.5, 4], [61.7, 52.6, 2], [103.8, 39.8, 2], [307.4, 435.9, 4], [425.3, 601.9, 2], [560.0, 794.7, 4]], "BEB_cross_section_Å²": {"10 eV": 0.235, "12 eV": 0.603, "15 eV": 1.5, "20 eV": 4.07, "30 eV": 8.48, "50 eV": 12.5, "70 eV": 13.7, "100 eV": 13.8, "200 eV": 11.5, "500 eV": 7.02, "1000 eV": 4.33}, "its_peak": {"eV": 85, "Å²": 13.9}, "BEB_rate_coefficient_for_Maxwellian_electrons_m³_per_s": {"kT = 2 eV": {"value": 3.4e-16, "with_the_methods'_highest_and_lowest_ionisation_energies": [3.4e-16, 4.2e-16]}, "kT = 3 eV": {"value": 2.4e-15, "with_the_methods'_highest_and_lowest_ionisation_energies": [2.4e-15, 2.8e-15]}, "kT = 5 eV": {"value": 1.6e-14, "with_the_methods'_highest_and_lowest_ionisation_energies": [1.6e-14, 1.7e-14]}, "kT = 10 eV": {"value": 8.5e-14, "with_the_methods'_highest_and_lowest_ionisation_energies": [8.5e-14, 8.8e-14]}}, "on_G₀W₀'s_levels": {"G₀W₀_levels_[binding_eV,kinetic_eV,electrons,make-up]": [[8.3, 39.2, 2, "61% Re 5d, 28% Re 6s"], [10.6, 45.2, 2, "49% N 2p, 24% O 2p"], [11.3, 65.8, 2, "97% O 2p"], [11.7, 59.2, 2, "67% O 2p"], [12.5, 52.3, 2, "60% O 2p, 27% Re 5d"], [13.3, 53.2, 2, "62% O 2p, 37% Re 5d"], [13.8, 53.4, 2, "39% O 2p"], [13.8, 61.3, 2, "57% O 2p, 23% Re 5d"], [14.6, 33.8, 2, "54% C 2p, 34% H 1s"], [14.8, 49.3, 2, "43% O 2p, 28% Re 5d"], [15.3, 28.7, 2, "59% C 2p, 37% H 1s"], [16.8, 37.7, 2, "40% C 2p, 28% N 2p"], [17.0, 27.6, 2, "49% C 2p, 23% H 1s"], [17.5, 34.2, 2, "39% C 2p, 29% N 2p"], [21.6, 42.4, 2, "29% H 1s, 25% C 2s"], [24.3, 38.7, 2, "47% C 2s, 30% H 1s"], [27.9, 84.6, 2, "84% O 2s"], [28.6, 74.1, 2, "60% O 2s"], [29.2, 56.0, 2, "35% N 2s"], [53.7, 54.1, 2, "99% Re 5p", "DFT's"], [55.0, 52.9, 4, "95% Re 5p", "DFT's"], [92.6, 40.4, 2, "97% Re 5s", "DFT's"], [281.3, 435.5, 4, "99% C 1s", "DFT's"], [394.1, 601.4, 2, "100% N 1s", "DFT's"], [523.5, 793.9, 4, "100% O 1s", "DFT's"]], "BEB_cross_section_Å²": {"10 eV": 0.301, "12 eV": 0.845, "15 eV": 2.29, "20 eV": 5.64, "30 eV": 10.6, "50 eV": 15.0, "70 eV": 16.1, "100 eV": 16.0, "200 eV": 13.1, "500 eV": 7.94, "1000 eV": 4.87}, "its_peak": {"eV": 80, "Å²": 16.2}, "BEB_rate_coefficient_for_Maxwellian_electrons_m³_per_s": {"kT = 2 eV": 4.9e-16, "kT = 3 eV": 3.5e-15, "kT = 5 eV": 2.1e-14, "kT = 10 eV": 1.1e-13}, "agreement": "Its first level, at 8.34 eV, is 2% below ωB97M-V's vertical ionisation energy without its spin–orbit shift. Its peak is 17% above that on Hartree–Fock's levels, and its rate at kT = 3 eV is 42% above theirs."}, "in_ωB97M-V": {"dipole_moment_D": 6.15, "mean_polarisability_Å³": 12.0}, "atoms_in_ωB97X-D3(BJ)_Å": "Re 0.000 0.000 0.000; O 0.421 0.365 1.595; O -1.627 -0.159 -0.428; C 1.049 -0.538 -2.694; N 1.337 -0.226 -1.296; C 2.763 -0.104 -1.005; H -0.026 -0.618 -2.852; H 1.520 -1.488 -2.964; H 1.445 0.252 -3.338; H 3.269 -1.044 -1.241; H 2.918 0.128 0.048; H 3.196 0.696 -1.613", "notes_on_the_results": {"doubts": ["In the reference determinant of B2GP-PLYP-D3(BJ), ReO2(NMe2)⁺ at the neutral's structure is a mixture of spins (⟨S²⟩ is 1.00, against 0.75 for a pure doublet), which makes B2GP-PLYP-D3(BJ) less sure."]}, "run_times": ["ωB97X-D3(BJ) relaxations of a neutral species, with its vibrations, and its single points in four functionals and with spin–orbit coupling, and its ions at that structure, its Hartree–Fock orbitals and its dipole in small fields, in PySCF (12 atoms): 967 s on 8 vCPUs (AMD EPYC).", "ωB97X-D3(BJ) single points of a neutral and its cation, with the neutral's Hartree–Fock orbitals and G0W0 levels, in PySCF (12 atoms): 70 s on 8 vCPUs (AMD EPYC)."]}